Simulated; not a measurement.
{"formula": "Na2LuMoO4(PO4)", "space_group": "Ibca", "property": "band gap", "method": {"name": "HSE06, without phonons or spin–orbit coupling, but for the values that name the coupling", "program": "dft"}, "notes": ["Coordinates of k are in the reciprocal axes of the conventional cell."], "structure": {"cell": {"a": 6.772, "b": 11.962, "c": 17.936}, "sites": [["Na", "16f", 0.0077, 0.0588, 0.1536], ["Lu", "8d", 0.25, 0.3207, 0], ["Mo", "8e", 0, 0.25, 0.3239], ["P", "8d", 0.25, 0.0676, 0], ["O", "16f", 0.0387, 0.1296, 0.7701], ["O", "16f", 0.0728, 0.1482, 0.0069], ["O", "16f", 0.214, 0.2278, 0.3802], ["O", "16f", 0.2402, 0.009, 0.5684]], "relaxed_in": "r²SCAN", "starting_structure": "a calculated one from the Materials Project"}, "values": {"band_gap_eV": 5.72, "gap_type": "indirect, but nearly direct", "valence_top_at": "Γ", "conduction_bottom_at": "zone-boundary point k = (0, 0, 1)", "least_direct_gap_eV": 5.73, "least_direct_gap_at": "zone-boundary point k = (0, 0, 1)", "band_gap_with_spin_orbit_eV": 5.65}, "ground_state": {"method": "r²SCAN", "program": "dft", "energy_above_hull_meV_per_atom": 19, "band_gap_eV": 4.55, "magnetic_order": "none"}, "notes_on_the_results": {"notes": ["The gap with spin–orbit coupling is HSE06's, less the 0.07 eV that the coupling takes from the gap in r²SCAN on this structure."], "on_the_method": {"known_error": "In our tests on 35 oxides of early transition metals to which it gave over 4 eV, HSE06's gap was always wider than the measured one, mostly an edge of absorption, by 1.0 eV on average."}}, "run_times": {"this_property": ["HSE06 single point with band energies (52 atoms, 16 k-points, bands at 5 k-points): 44 s on 32 vCPUs (AMD EPYC).", "r²SCAN+SOC single point with band energies (52 atoms, 16 k-points, with a search for the band edges over many further k-points): 59 s on 16 vCPUs (AMD EPYC).", "Together these used 39 vCPU-minutes.", "Of these, the runs added for a study of the band edges with spin–orbit coupling (methods run: r²SCAN+SOC) used 16 vCPU-minutes.", "A calculation may also rest on runs that weren't added for it."]}}